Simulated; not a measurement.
{"formula": "Fr2La6N2Te7", "space_group": "C2/m", "property": "relaxed structure and formation energy", "method": {"name": "r²SCAN+rVV10", "program": "dft", "known_error": "On compounds with a large volume per atom in our tests, it missed measured formation enthalpies by 0.06 eV per atom and volumes by 1.7% on average."}, "notes": ["A learned potential took the relaxation's first steps, and DFT finished it. No distortion of lower symmetry was looked for, except any that an order of spins or orbitals brings, so the crystal may be unstable against one.", "The values with spin–orbit coupling rest on a further run, with no atom moved. All the others leave it out.", "The hull is built from a list of measured and predicted phases of these elements, in the same method. Most of those were relaxed by a learned potential and then loosely by DFT, which in a few left the potential's cell as it was.", "A label such as La1 counts that element's sites, in the structure's order.", "Our list of phases has no other structure of this formula, so none was compared.", "Nearly all the compounds of Fr from which the hull is built are copies of like elements' compounds, so a missing competing phase is likelier than usual.", "Francium has no stable isotope, so this crystal is radioactive.", "The gap in r²SCAN+rVV10 is typically 20 to 30% too narrow, by our tests.", "With spin–orbit coupling a gap in r²SCAN+rVV10 is usually too narrow, so it needn't be nearer the real one than the gap without."], "values": {"formation_energy_eV_per_atom": -1.797, "energy_above_hull_meV_per_atom": 32, "band_gap_eV": 1.62, "gap_is_direct": false, "least_direct_gap_eV": 1.7, "density_g_per_cm3": 5.71, "volume_Å3_per_atom": 37.65, "magnetic_order": "none", "formation_energy_with_spin_orbit_eV_per_atom": -1.794, "band_gap_with_spin_orbit_eV": 1.46, "least_direct_gap_with_spin_orbit_eV": 1.56, "dimensions_of_bonding": 3, "is_polar": false, "nearest_neighbours_Å": {"La–N": 2.27, "La–Te": 3.2, "Fr–Te": 3.97}, "neighbours": {"Fr": "8 Te at 3.97 to 4.55 Å and 2 Fr at 4.47 Å", "La1 and La2": "1 N at 2.27 Å and 5 Te at 3.20 to 3.40 Å [LaNTe₅ octahedron, uneven bonds, angles 79 to 105°]", "La3": "2 N at 2.57 Å (121° apart) and 4 Te (1 at 3.27, 2 at 3.28 and 1 at 3.30 Å) [1 more Te at 4.25 Å]", "N": "4 La (2 at 2.27 and 2 at 2.57 Å, the nearest two 109° apart)", "Te1 and Te3": "4 La at 3.22 to 3.35 Å and 2 Fr at 3.97 to 4.29 Å", "Te2": "5 La (2 at 3.28, 1 at 3.32 and 2 at 3.40 Å) and 1 Fr at 4.55 Å", "Te4": "3 La (2 at 3.20 and 1 at 3.30 Å) and 4 Fr (2 at 4.03 and 2 at 4.18 Å)"}, "shortest_distances_of_other_pairs_Å": {"La–La": 3.7}, "lowest_mixture_of_other_formulas": [{"formula": "La4N2Te3", "space_group": "Pnma", "share_of_atoms": 0.529, "formation_energy_eV_per_atom": -1.927, "structure_is_from": "the Materials Project"}, {"formula": "FrLaTe2", "space_group": "R-3m", "share_of_atoms": 0.471, "formation_energy_eV_per_atom": -1.719, "structure_is_by_analogy": true}], "energy_above_that_mixture_meV_per_atom": 32}, "structure": {"cell": {"a": 24.826, "b": 4.47, "c": 11.885, "beta": 103.89}, "sites": [["Fr", "4i", 0.0671, 0, 0.6991], ["La", "4i", 0.1621, 0, 0.3969], ["La", "4i", 0.2163, 0, 0.1332], ["La", "4i", 0.4117, 0, 0.8624], ["N", "4i", 0.1378, 0, 0.2], ["Te", "2a", 0, 0, 0], ["Te", "4i", 0.2452, 0, 0.6614], ["Te", "4i", 0.3376, 0, 0.0558], ["Te", "4i", 0.429, 0, 0.596]], "relaxed_in": "r²SCAN+rVV10", "before_relaxation": {"source": "a guess, made by putting other elements into another crystal's structure, with its cell estimated from like compounds, by learned potentials and a fit to DFT's volumes", "space_group": "C2/m", "cell": {"a": 25.139, "b": 4.496, "c": 11.908, "beta": 104.33}, "sites": [["Fr", "4i", 0.0681, 0, 0.7024], ["La", "4i", 0.1613, 0, 0.3979], ["La", "4i", 0.2166, 0, 0.1339], ["La", "4i", 0.4101, 0, 0.864], ["N", "4i", 0.1378, 0, 0.1987], ["Te", "2a", 0, 0, 0], ["Te", "4i", 0.2466, 0, 0.6598], ["Te", "4i", 0.3367, 0, 0.0569], ["Te", "4i", 0.429, 0, 0.5971]]}}, "notes_on_the_results": {"notes": ["Through its 1 N and 5 Te, La1 shares a face with 1 La, edges with 6 La, and corners with 4 La (La–Te–La 121 to 135°). Through its 1 N and 5 Te, La2 shares a face with 1 La, edges with 6 La, and corners with 5 La (La–Te–La 121 to 152°). Through its 2 N and 4 Te, La3 shares edges with 7 La, and corners with 3 La (La–Te–La 152 to 180°). That count leaves out Fr.", "The formation energy is relative to bcc Fr (a calculated form, as the solid has never been made), double hcp La, N₂ molecules and trigonal Te.", "The relaxed crystal is itself among the listed phases, one built by analogy with a form of Cs₂Tb₆N₂Te₇.", "No moments survive from a start with parallel spins.", "The band gap is indirect, from Γ to the zone-boundary point k = (1, 0, 0). At their nearest, the two edges' k-points lie 0.26 Å⁻¹ apart. The least direct gap lies at a point near k = (0.73, 0, −0.04). Here k is in the reciprocal axes of the conventional cell."]}, "run_times": {"relaxation_and_ground_state": ["The learned potential PET-MAD, first guess at the structure, which DFT may not use (17 atoms): 10 s on 4 vCPUs (Intel Xeon).", "r²SCAN+rVV10 single point (17 atoms, 15 k-points, spin-polarised): 23 s on 16 vCPUs (AMD EPYC).", "r²SCAN+rVV10 single point (17 atoms, 15 k-points): 71 s on 4 vCPUs (Intel Xeon).", "r²SCAN+rVV10 relaxation, 2 runs (17 atoms): 86 s (80 k-points, 2 steps) and 3.6 min (15 k-points, 9 steps) on 16 vCPUs (Intel Xeon).", "r²SCAN+rVV10 single point with band energies, 3 runs (17 atoms, 15 k-points): from 24 s (bands at 49 k-points) to 28 s (bands at 10 k-points) on 16 vCPUs, summing to 80 s.", "r²SCAN+rVV10+SOC single point with band energies, 2 runs (17 atoms, 15 k-points): 1.8 min (bands at 10 k-points) and 39 min (with a search for the band edges over many further k-points) on 16 vCPUs.", "Together these used 13 vCPU-hours."]}}